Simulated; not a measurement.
{"material": "amorphous Ga₀.₈Hf₀.₂O₁.₃₇N₀.₁₅ on Si", "family": "amorphous insulators on silicon, germanium and other cubic channels", "design": {"channel": "Si", "host": "Ga", "guest": "Hf", "share": 0.2, "nitrogen": 0.1}, "what": "one periodic stack of amorphous Ga₀.₈Hf₀.₂O₁.₃₇N₀.₁₅ and Si(001), with two interfaces", "formula": "Ga44Hf11N10O89Si88", "method": "A stack is periodic, with two abrupt interfaces on Si(001), and has no native oxide, interlayer, hydrogen or fixed charge. The insulator has just enough extra anions to take the electrons of the faces' cut bonds. The insulator was melted and quenched between the faces by the learned potential PET-MAD, with every mass set to 25 u, under restraints that keep the channel whole, its back bonds free of anions, the anions apart and the film unpolarised. Then r²SCAN relaxed it for up to about eight steps at one k-point, with the channel's inner planes held, and lined up the two sides by the potentials at their atoms. The insulator's edges are medians over 6 cells of the glass alone, which PET-MAD quenched and r²SCAN relaxed. They are from PBE0 with 1/ε∞ of exact exchange, in one snapshot of PET-MAD's zero-point and 300 K vibrations. The channel's edges are HSE06's at r²SCAN's lattice, with the valence edge raised as spin–orbit coupling raises r²SCAN's. The code is our DFT code, but for the channel's lattice and spin–orbit shift and the glass's ε∞, which are VASP's.", "check_against_measurements": {"summary": "This method failed its check, against internal photoemission from one group on 12 channels and photoemission from seven groups on silicon. Between channels, a change in the insulator's conduction edge over the channel's valence edge was 0.68 eV off (root mean square), where 0.5 was allowed and predicting no change gives 0.70. A change of insulator was 0.69 eV off for electrons, against 0.64, and 0.87 for holes, against 0.92. Without silica, both were about twice as far off as predicting no change. Against internal photoemission, the conduction edges of insulators other than silica lay 0.5 eV too low on silicon, on average, and 0.5 eV too high on germanium. Barriers for holes were 0.7 eV too high on average, and Al₂O₃'s and HfO₂'s on silicon 0.9 to 2.3 eV too high. Nine of the alloy channels weren't compared, SiGe among them. The channel's gap, which the barrier for electrons subtracts, is unchecked, as are the density, the permittivity and the bonds.", "properties": {}}, "caveats": ["The potential feels no long-range field, and it sets where the ions near the interface end up, and so the interface's dipole. Melting eight pairs again in r²SCAN moved their mean barriers by up to 0.7 eV, and the standard errors leave that out.", "A stack has a gap if r²SCAN gives it over 0.3 eV at its one k-point. The others are averaged in, and the mean is unsound if they are the majority.", "By our own rule, a cell is partly crystallised if its cations' strongest Bragg peak is over half a perfect crystal's. Glassy ones have 0.15 to 0.4 of it, and some lie between.", "The hybrid's gaps of these glasses can miss those of real films by about 2 eV either way. Silica's is 9.9 eV against a measured 8.9 (Afanas'ev and Stesmans, 2000)."], "this_stack": {"electron_barrier_ev": null, "hole_barrier_ev": null, "r2scan_gap_at_one_k_point_ev": 0.046}, "mean_of_all_stacks": {"electron_barrier_ev": null, "hole_barrier_ev": null, "percent_with_a_gap": 20.0}, "partly_crystallised": false, "strongest_bragg_peak_of_the_cations": 0.186, "mean_atom_of_the_channel_faces": {"bonds_to_insulator_anions": 2.0, "bonds_to_insulator_cations": 0.062, "bonds_along_the_face": 0.0, "share_with_under_four_bonds": 0.0}, "largest_force_left_ev_angstrom": 0.127, "quench_ps": 14.4, "structure_from_learned_potential": {"lattice_angstrom": [[10.88, 0.0, 0.0], [0.0, 10.88, 0.0], [0.0, 0.0, 33.833]], "sites_fractional": [["Si", 0.0509, 0.0423, 0.406], ["Si", 0.2504, 0.2465, 0.391], ["Si", 0.02, 0.5188, 0.4076], ["Si", 0.2357, 0.7312, 0.4003], ["Si", 0.5241, 0.0045, 0.4065], ["Si", 0.7262, 0.2198, 0.407], ["Si", 0.4566, 0.442, 0.4062], ["Si", 0.7459, 0.7584, 0.4027], ["Si", 0.1163, 0.3806, 0.3604], ["Si", 0.3859, 0.1129, 0.3608], ["Si", 0.1291, 0.8813, 0.3634], ["Si", 0.3791, 0.6127, 0.3649], ["Si", 0.6198, 0.3632, 0.3653], ["Si", 0.88, 0.123, 0.3668], ["Si", 0.6258, 0.8759, 0.3604], ["Si", 0.8767, 0.6274, 0.3654], ["Si", 0.9933, 0.2494, 0.3224], ["Si", 0.2532, 0.9976, 0.3211], ["Si", 0.0004, 0.7519, 0.3233], ["Si", 0.2489, 0.5018, 0.3216], ["Si", 0.5012, 0.2471, 0.3212], ["Si", 0.7552, 0.0018, 0.3227], ["Si", 0.498, 0.7463, 0.323], ["Si", 0.7484, 0.498, 0.3252], ["Si", 0.125, 0.125, 0.2814], ["Si", 0.375, 0.375, 0.2814], ["Si", 0.125, 0.625, 0.2814], ["Si", 0.375, 0.875, 0.2814], ["Si", 0.625, 0.125, 0.2814], ["Si", 0.875, 0.375, 0.2814], ["Si", 0.625, 0.625, 0.2814], ["Si", 0.875, 0.875, 0.2814], ["Si", 0.0, 0.0, 0.2412], ["Si", 0.25, 0.25, 0.2412], ["Si", 0.0, 0.5, 0.2412], ["Si", 0.25, 0.75, 0.2412], ["Si", 0.5, 0.0, 0.2412], ["Si", 0.75, 0.25, 0.2412], ["Si", 0.5, 0.5, 0.2412], ["Si", 0.75, 0.75, 0.2412], ["Si", 0.125, 0.375, 0.201], ["Si", 0.375, 0.125, 0.201], ["Si", 0.125, 0.875, 0.201], ["Si", 0.375, 0.625, 0.201], ["Si", 0.625, 0.375, 0.201], ["Si", 0.875, 0.125, 0.201], ["Si", 0.625, 0.875, 0.201], ["Si", 0.875, 0.625, 0.201], ["Si", 0.0, 0.25, 0.1608], ["Si", 0.25, 0.0, 0.1608], ["Si", 0.0, 0.75, 0.1608], ["Si", 0.25, 0.5, 0.1608], ["Si", 0.5, 0.25, 0.1608], ["Si", 0.75, 0.0, 0.1608], ["Si", 0.5, 0.75, 0.1608], ["Si", 0.75, 0.5, 0.1608], ["Si", 0.125, 0.125, 0.1206], ["Si", 0.375, 0.375, 0.1206], ["Si", 0.125, 0.625, 0.1206], ["Si", 0.375, 0.875, 0.1206], ["Si", 0.625, 0.125, 0.1206], ["Si", 0.875, 0.375, 0.1206], ["Si", 0.625, 0.625, 0.1206], ["Si", 0.875, 0.875, 0.1206], ["Si", 0.9967, 0.9994, 0.078], ["Si", 0.2514, 0.2509, 0.081], ["Si", 0.9976, 0.4999, 0.0808], ["Si", 0.2494, 0.7528, 0.0778], ["Si", 0.4978, 0.0007, 0.0795], ["Si", 0.749, 0.2518, 0.0788], ["Si", 0.4928, 0.5052, 0.0792], ["Si", 0.7502, 0.7536, 0.0793], ["Si", 0.1251, 0.3747, 0.0421], ["Si", 0.3708, 0.1267, 0.0395], ["Si", 0.1201, 0.8727, 0.0361], ["Si", 0.374, 0.6309, 0.0348], ["Si", 0.617, 0.3785, 0.0402], ["Si", 0.873, 0.1278, 0.0364], ["Si", 0.6264, 0.882, 0.0385], ["Si", 0.8744, 0.6232, 0.0401], ["Si", 0.0232, 0.2377, 0.999], ["Si", 0.2259, 0.0253, 0.9985], ["Si", 0.0141, 0.7204, 0.9966], ["Si", 0.222, 0.5147, 0.9994], ["Si", 0.5101, 0.2383, 0.9992], ["Si", 0.7222, 0.0304, 0.9955], ["Si", 0.5296, 0.7384, 0.9957], ["Si", 0.7264, 0.5187, 0.0007], ["Ga", 0.1954, 0.9466, 0.7806], ["O", 0.4653, 0.9277, 0.4426], ["Hf", 0.8165, 0.6202, 0.7542], ["O", 0.6464, 0.3328, 0.6838], ["O", 0.7622, 0.2395, 0.9102], ["Ga", 0.1182, 0.8617, 0.8703], ["O", 0.9508, 0.4849, 0.8971], ["O", 0.2691, 0.3722, 0.7428], ["Ga", 0.128, 0.5133, 0.6198], ["Ga", 0.5712, 0.9839, 0.7011], ["O", 0.6561, 0.6606, 0.4239], ["Ga", 0.9237, 0.8982, 0.7893], ["O", 0.9736, 0.251, 0.723], ["Ga", 0.5963, 0.1788, 0.9262], ["Ga", 0.3782, 0.4724, 0.6326], ["O", 0.9005, 0.4696, 0.7769], ["O", 0.0259, 0.993, 0.4497], ["O", 0.0076, 0.5687, 0.533], ["Ga", 0.7095, 0.7701, 0.8432], ["O", 0.5138, 0.5487, 0.6534], ["O", 0.9748, 0.7455, 0.4849], ["O", 0.7487, 0.8124, 0.8955], ["O", 0.2701, 0.7026, 0.5156], ["O", 0.7053, 0.241, 0.523], ["O", 0.5451, 0.1041, 0.5765], ["Ga", 0.6227, 0.5494, 0.6072], ["Ga", 0.1883, 0.2516, 0.7737], ["O", 0.8668, 0.7879, 0.6739], ["O", 0.914, 0.8622, 0.5973], ["Ga", 0.8585, 0.1404, 0.5339], ["O", 0.1423, 0.7078, 0.8922], ["O", 0.1546, 0.1516, 0.4137], ["O", 0.518, 0.6293, 0.5725], ["O", 0.998, 0.9485, 0.8939], ["Hf", 0.8329, 0.3536, 0.6928], ["O", 0.2233, 0.4329, 0.8853], ["O", 0.7417, 0.6513, 0.626], ["N", 0.1974, 0.0966, 0.7497], ["Ga", 0.5855, 0.295, 0.7405], ["O", 0.5214, 0.46, 0.7446], ["Ga", 0.2361, 0.9625, 0.6393], ["O", 0.2889, 0.5387, 0.5917], ["O", 0.4052, 0.9534, 0.7138], ["N", 0.1117, 0.3553, 0.591], ["O", 0.1373, 0.0493, 0.6023], ["O", 0.7601, 0.8969, 0.8087], ["O", 0.7513, 0.5154, 0.4934], ["Ga", 0.7182, 0.2481, 0.8574], ["Ga", 0.4396, 0.201, 0.8369], ["Ga", 0.9402, 0.2942, 0.5923], ["N", 0.0371, 0.9748, 0.6755], ["Hf", 0.1291, 0.6347, 0.4828], ["O", 0.2575, 0.4468, 0.956], ["Ga", 0.4156, 0.8887, 0.8367], ["O", 0.0684, 0.3118, 0.8062], ["Ga", 0.8672, 0.6327, 0.5101], ["O", 0.4597, 0.2826, 0.9528], ["Ga", 0.707, 0.7435, 0.6721], ["Ga", 0.3222, 0.8066, 0.7085], ["Hf", 0.2394, 0.2109, 0.6037], ["O", 0.8354, 0.3475, 0.8373], ["Ga", 0.3986, 0.4126, 0.7808], ["O", 0.2986, 0.5392, 0.8021], ["O", 0.1318, 0.6259, 0.4166], ["O", 0.3013, 0.2941, 0.8163], ["O", 0.5577, 0.2523, 0.8737], ["Ga", 0.8641, 0.3664, 0.9295], ["O", 0.3839, 0.9475, 0.6075], ["N", 0.1122, 0.609, 0.9788], ["O", 0.3212, 0.8252, 0.796], ["N", 0.8434, 0.9848, 0.5163], ["N", 0.6205, 0.1415, 0.9808], ["Ga", 0.3475, 0.0317, 0.9116], ["O", 0.3641, 0.6427, 0.7169], ["O", 0.5451, 0.8079, 0.8595], ["Ga", 0.9061, 0.9033, 0.4724], ["Ga", 0.0255, 0.0848, 0.7184], ["O", 0.4595, 0.2124, 0.7108], ["O", 0.8066, 0.856, 0.4321], ["O", 0.4574, 0.3986, 0.533], ["O", 0.4512, 0.8904, 0.5259], ["O", 0.9422, 0.7675, 0.958], ["O", 0.9994, 0.495, 0.4546], ["O", 0.1262, 0.1333, 0.9873], ["Ga", 0.0764, 0.4066, 0.5343], ["O", 0.5056, 0.7939, 0.9521], ["O", 0.7657, 0.459, 0.9596], ["O", 0.3135, 0.1604, 0.5545], ["O", 0.929, 0.7671, 0.7499], ["N", 0.7746, 0.6378, 0.8169], ["O", 0.2869, 0.9804, 0.9577], ["O", 0.2303, 0.8114, 0.6632], ["Hf", 0.1141, 0.5568, 0.9187], ["Ga", 0.3257, 0.1099, 0.7115], ["Ga", 0.8001, 0.8839, 0.5568], ["O", 0.2663, 0.7669, 0.4468], ["Hf", 0.9013, 0.5178, 0.8351], ["O", 0.6541, 0.6796, 0.7206], ["N", 0.9335, 0.3043, 0.5312], ["O", 0.7622, 0.9662, 0.9536], ["Ga", 0.522, 0.5807, 0.7081], ["O", 0.2372, 0.4582, 0.663], ["O", 0.5072, 0.6805, 0.4973], ["Hf", 0.1764, 0.6849, 0.7873], ["O", 0.5004, 0.4691, 0.4509], ["O", 0.6487, 0.391, 0.595], ["Ga", 0.8064, 0.3517, 0.493], ["O", 0.7515, 0.2919, 0.7484], ["O", 0.5164, 0.2861, 0.7925], ["O", 0.8923, 0.1264, 0.5918], ["O", 0.1177, 0.612, 0.7344], ["N", 0.0815, 0.8556, 0.8133], ["Ga", 0.1872, 0.4291, 0.832], ["O", 0.4151, 0.3052, 0.6221], ["O", 0.7554, 0.1462, 0.816], ["O", 0.1761, 0.8303, 0.7386], ["O", 0.2766, 0.1238, 0.6594], ["O", 0.9426, 0.0584, 0.768], ["O", 0.6542, 0.0361, 0.7425], ["Ga", 0.5742, 0.7656, 0.5441], ["O", 0.8371, 0.5261, 0.7039], ["Ga", 0.4056, 0.02, 0.5569], ["O", 0.0789, 0.5721, 0.8251], ["O", 0.2876, 0.9305, 0.8714], ["O", 0.3256, 0.1883, 0.8898], ["O", 0.5224, 0.0239, 0.909], ["Ga", 0.3197, 0.3292, 0.9208], ["O", 0.5887, 0.0853, 0.6559], ["Ga", 0.977, 0.0075, 0.6226], ["O", 0.7514, 0.7314, 0.5347], ["Ga", 0.5563, 0.9682, 0.6171], ["Ga", 0.9059, 0.7086, 0.6231], ["Ga", 0.8815, 0.882, 0.9246], ["O", 0.211, 0.4751, 0.5086], ["O", 0.628, 0.6269, 0.9902], ["O", 0.4903, 0.0387, 0.819], ["Ga", 0.3982, 0.8147, 0.4785], ["O", 0.6232, 0.1138, 0.4198], ["O", 0.6446, 0.8745, 0.5818], ["Hf", 0.0442, 0.774, 0.6926], ["Hf", 0.3661, 0.5554, 0.5371], ["Ga", 0.2319, 0.5108, 0.7138], ["O", 0.5864, 0.8565, 0.6642], ["Hf", 0.5657, 0.2808, 0.5583], ["Ga", 0.6533, 0.027, 0.7955], ["N", 0.047, 0.643, 0.643], ["O", 0.9911, 0.3073, 0.9581], ["Hf", 0.8896, 0.2545, 0.7838], ["O", 0.8856, 0.3497, 0.6386], ["Ga", 0.5951, 0.8672, 0.9136], ["Ga", 0.528, 0.2422, 0.6594], ["O", 0.7913, 0.2876, 0.4439], ["O", 0.3433, 0.3434, 0.4143], ["Ga", 0.6123, 0.579, 0.4672]]}, "structure_after_r2scan": {"lattice_angstrom": [[10.88, 0.0, 0.0], [0.0, 10.88, 0.0], [0.0, 0.0, 33.833]], "sites_fractional": [["Si", 0.0525, 0.0427, 0.4062], ["Si", 0.2508, 0.247, 0.3908], ["Si", 0.0216, 0.5194, 0.4073], ["Si", 0.238, 0.7301, 0.401], ["Si", 0.5258, 0.0088, 0.4046], ["Si", 0.7281, 0.2212, 0.406], ["Si", 0.457, 0.4422, 0.4055], ["Si", 0.7468, 0.7599, 0.403], ["Si", 0.1167, 0.3815, 0.3604], ["Si", 0.3859, 0.1144, 0.3605], ["Si", 0.1313, 0.8813, 0.3643], ["Si", 0.3795, 0.6129, 0.3651], ["Si", 0.6206, 0.3646, 0.3651], ["Si", 0.8823, 0.1235, 0.3669], ["Si", 0.6273, 0.8763, 0.3602], ["Si", 0.877, 0.6272, 0.3662], ["Si", 0.9942, 0.2499, 0.3223], ["Si", 0.2536, 0.9977, 0.3212], ["Si", 0.0013, 0.7519, 0.3238], ["Si", 0.249, 0.5023, 0.3216], ["Si", 0.5019, 0.2477, 0.3211], ["Si", 0.7563, 0.0027, 0.3226], ["Si", 0.4986, 0.7469, 0.3229], ["Si", 0.7488, 0.4989, 0.3251], ["Si", 0.125, 0.125, 0.2814], ["Si", 0.375, 0.375, 0.2814], ["Si", 0.125, 0.625, 0.2814], ["Si", 0.375, 0.875, 0.2814], ["Si", 0.625, 0.125, 0.2814], ["Si", 0.875, 0.375, 0.2814], ["Si", 0.625, 0.625, 0.2814], ["Si", 0.875, 0.875, 0.2814], ["Si", 0.0, 0.0, 0.2412], ["Si", 0.25, 0.25, 0.2412], ["Si", 0.0, 0.5, 0.2412], ["Si", 0.25, 0.75, 0.2412], ["Si", 0.5, 0.0, 0.2412], ["Si", 0.75, 0.25, 0.2412], ["Si", 0.5, 0.5, 0.2412], ["Si", 0.75, 0.75, 0.2412], ["Si", 0.125, 0.375, 0.201], ["Si", 0.375, 0.125, 0.201], ["Si", 0.125, 0.875, 0.201], ["Si", 0.375, 0.625, 0.201], ["Si", 0.625, 0.375, 0.201], ["Si", 0.875, 0.125, 0.201], ["Si", 0.625, 0.875, 0.201], ["Si", 0.875, 0.625, 0.201], ["Si", 0.0, 0.25, 0.1608], ["Si", 0.25, 0.0, 0.1608], ["Si", 0.0, 0.75, 0.1608], ["Si", 0.25, 0.5, 0.1608], ["Si", 0.5, 0.25, 0.1608], ["Si", 0.75, 0.0, 0.1608], ["Si", 0.5, 0.75, 0.1608], ["Si", 0.75, 0.5, 0.1608], ["Si", 0.125, 0.125, 0.1206], ["Si", 0.375, 0.375, 0.1206], ["Si", 0.125, 0.625, 0.1206], ["Si", 0.375, 0.875, 0.1206], ["Si", 0.625, 0.125, 0.1206], ["Si", 0.875, 0.375, 0.1206], ["Si", 0.625, 0.625, 0.1206], ["Si", 0.875, 0.875, 0.1206], ["Si", 0.9975, 0.9994, 0.078], ["Si", 0.2515, 0.2507, 0.0814], ["Si", 0.9978, 0.5, 0.0811], ["Si", 0.2495, 0.7526, 0.078], ["Si", 0.4984, 0.0005, 0.08], ["Si", 0.7496, 0.2506, 0.0787], ["Si", 0.4936, 0.5051, 0.0795], ["Si", 0.7507, 0.7527, 0.0797], ["Si", 0.1257, 0.3746, 0.0425], ["Si", 0.3707, 0.1257, 0.0401], ["Si", 0.1206, 0.8728, 0.0361], ["Si", 0.3753, 0.6311, 0.035], ["Si", 0.6186, 0.3795, 0.0405], ["Si", 0.8751, 0.1272, 0.0356], ["Si", 0.6261, 0.8809, 0.0392], ["Si", 0.8746, 0.6228, 0.0402], ["Si", 0.0276, 0.2379, 0.9994], ["Si", 0.2278, 0.0247, 0.9993], ["Si", 0.0137, 0.7208, 0.9975], ["Si", 0.2225, 0.5158, 0.0009], ["Si", 0.5111, 0.2373, 0.0012], ["Si", 0.721, 0.0279, 0.9968], ["Si", 0.5303, 0.7382, 0.9967], ["Si", 0.727, 0.5194, 0.0012], ["Ga", 0.1935, 0.9452, 0.7824], ["O", 0.4682, 0.9337, 0.4416], ["Hf", 0.8146, 0.6196, 0.7564], ["O", 0.6473, 0.319, 0.685], ["O", 0.7638, 0.2396, 0.912], ["Ga", 0.1195, 0.8613, 0.8722], ["O", 0.952, 0.486, 0.8982], ["O", 0.2642, 0.37, 0.7441], ["Ga", 0.1253, 0.5119, 0.621], ["Ga", 0.5698, 0.9886, 0.7024], ["O", 0.6526, 0.669, 0.4257], ["Ga", 0.921, 0.8972, 0.7912], ["O", 0.9687, 0.2512, 0.7248], ["Ga", 0.5961, 0.1812, 0.9281], ["Ga", 0.3733, 0.4701, 0.6334], ["O", 0.9025, 0.4739, 0.7788], ["O", 0.0265, 0.9959, 0.4503], ["O", 0.0046, 0.5646, 0.5339], ["Ga", 0.7041, 0.7728, 0.8437], ["O", 0.5112, 0.5418, 0.6545], ["O", 0.9738, 0.744, 0.486], ["O", 0.7518, 0.8191, 0.8944], ["O", 0.2624, 0.6984, 0.5181], ["O", 0.706, 0.2399, 0.5234], ["O", 0.542, 0.1047, 0.5765], ["Ga", 0.6185, 0.5486, 0.6082], ["Ga", 0.1869, 0.249, 0.7755], ["O", 0.8637, 0.7819, 0.6759], ["O", 0.9096, 0.8608, 0.5995], ["Ga", 0.859, 0.1389, 0.5346], ["O", 0.1426, 0.7057, 0.8928], ["O", 0.1556, 0.1529, 0.414], ["O", 0.5145, 0.6299, 0.5737], ["O", 0.9993, 0.9491, 0.8954], ["Hf", 0.8297, 0.3532, 0.6945], ["O", 0.2235, 0.431, 0.8865], ["O", 0.7371, 0.6499, 0.6275], ["N", 0.1924, 0.0948, 0.7506], ["Ga", 0.5851, 0.2754, 0.7423], ["O", 0.5183, 0.4485, 0.7439], ["Ga", 0.2458, 0.9545, 0.6365], ["O", 0.2858, 0.5387, 0.5927], ["O", 0.4045, 0.9512, 0.7146], ["N", 0.1101, 0.3529, 0.5919], ["O", 0.1346, 0.0414, 0.6041], ["O", 0.7515, 0.8965, 0.8061], ["O", 0.7501, 0.5137, 0.4937], ["Ga", 0.7194, 0.2496, 0.8596], ["Ga", 0.4374, 0.2004, 0.84], ["Ga", 0.9383, 0.2934, 0.5935], ["N", 0.0217, 0.9744, 0.6786], ["Hf", 0.1281, 0.6328, 0.4836], ["O", 0.2583, 0.4495, 0.9568], ["Ga", 0.4153, 0.887, 0.8385], ["O", 0.0664, 0.3109, 0.8074], ["Ga", 0.866, 0.6305, 0.5103], ["O", 0.46, 0.2815, 0.9542], ["Ga", 0.7039, 0.7385, 0.6746], ["Ga", 0.3203, 0.8049, 0.7099], ["Hf", 0.2352, 0.2062, 0.6045], ["O", 0.8322, 0.3513, 0.8381], ["Ga", 0.3981, 0.4074, 0.7811], ["O", 0.3002, 0.537, 0.8025], ["O", 0.1322, 0.6274, 0.4174], ["O", 0.2992, 0.2925, 0.8175], ["O", 0.5588, 0.255, 0.8749], ["Ga", 0.8665, 0.3665, 0.9314], ["O", 0.3887, 0.9381, 0.6061], ["N", 0.1129, 0.6095, 0.9801], ["O", 0.3206, 0.8231, 0.7975], ["N", 0.8474, 0.9825, 0.5174], ["N", 0.6212, 0.1411, 0.9824], ["Ga", 0.3506, 0.0313, 0.913], ["O", 0.3622, 0.6404, 0.7175], ["O", 0.5443, 0.8075, 0.8605], ["Ga", 0.9081, 0.9035, 0.4725], ["Ga", 0.0201, 0.0848, 0.7208], ["O", 0.4479, 0.2153, 0.7107], ["O", 0.8078, 0.8583, 0.4324], ["O", 0.4565, 0.3984, 0.5344], ["O", 0.4524, 0.8892, 0.5248], ["O", 0.9404, 0.7655, 0.9584], ["O", 0.9997, 0.4934, 0.4545], ["O", 0.1306, 0.1344, 0.9868], ["Ga", 0.0759, 0.4044, 0.535], ["O", 0.5073, 0.796, 0.953], ["O", 0.7657, 0.4608, 0.9594], ["O", 0.3059, 0.1524, 0.5558], ["O", 0.9276, 0.767, 0.7511], ["N", 0.7767, 0.6411, 0.8186], ["O", 0.2878, 0.9779, 0.9583], ["O", 0.2251, 0.8142, 0.6648], ["Hf", 0.1163, 0.5558, 0.9206], ["Ga", 0.32, 0.1058, 0.7121], ["Ga", 0.801, 0.8816, 0.5575], ["O", 0.2736, 0.7615, 0.4479], ["Hf", 0.9026, 0.5199, 0.8372], ["O", 0.6488, 0.6758, 0.7229], ["N", 0.9327, 0.3026, 0.532], ["O", 0.7526, 0.9607, 0.9533], ["Ga", 0.5194, 0.5738, 0.7097], ["O", 0.2332, 0.4566, 0.6642], ["O", 0.5062, 0.6793, 0.4978], ["Hf", 0.1778, 0.6838, 0.7886], ["O", 0.5003, 0.4686, 0.4505], ["O", 0.648, 0.3905, 0.5957], ["Ga", 0.8073, 0.3503, 0.4928], ["O", 0.7501, 0.3016, 0.7513], ["O", 0.5129, 0.2806, 0.7938], ["O", 0.8927, 0.1256, 0.5929], ["O", 0.1167, 0.6126, 0.7352], ["N", 0.0793, 0.8541, 0.8149], ["Ga", 0.1889, 0.4287, 0.8335], ["O", 0.4081, 0.3028, 0.6227], ["O", 0.7554, 0.1468, 0.818], ["O", 0.175, 0.8304, 0.7399], ["O", 0.2768, 0.1139, 0.6591], ["O", 0.9383, 0.0583, 0.7703], ["O", 0.6341, 0.0692, 0.7441], ["Ga", 0.5738, 0.7633, 0.5444], ["O", 0.8328, 0.5258, 0.7052], ["Ga", 0.4065, 0.0179, 0.5558], ["O", 0.0807, 0.5715, 0.8258], ["O", 0.2868, 0.9327, 0.8722], ["O", 0.3289, 0.1884, 0.891], ["O", 0.5252, 0.0262, 0.91], ["Ga", 0.3201, 0.3291, 0.923], ["O", 0.5797, 0.0854, 0.6562], ["Ga", 0.9743, 0.0054, 0.6249], ["O", 0.751, 0.7295, 0.5356], ["Ga", 0.5585, 0.9678, 0.6174], ["Ga", 0.9013, 0.7068, 0.6251], ["Ga", 0.8824, 0.8813, 0.9256], ["O", 0.2098, 0.4716, 0.5091], ["O", 0.6302, 0.6285, 0.99], ["O", 0.4876, 0.0386, 0.8208], ["Ga", 0.4087, 0.8179, 0.4759], ["O", 0.6246, 0.1162, 0.4189], ["O", 0.6441, 0.8749, 0.5816], ["Hf", 0.0406, 0.774, 0.6946], ["Hf", 0.3625, 0.5564, 0.5379], ["Ga", 0.2298, 0.5089, 0.7152], ["O", 0.5931, 0.8607, 0.6662], ["Hf", 0.5667, 0.2813, 0.5583], ["Ga", 0.6489, 0.0327, 0.797], ["N", 0.0445, 0.6422, 0.644], ["O", 0.997, 0.3084, 0.9581], ["Hf", 0.8877, 0.2559, 0.7858], ["O", 0.8884, 0.3478, 0.6406], ["Ga", 0.6069, 0.8759, 0.9186], ["Ga", 0.5205, 0.2425, 0.6604], ["O", 0.7916, 0.2863, 0.444], ["O", 0.3437, 0.3437, 0.4141], ["Ga", 0.6115, 0.5776, 0.467]]}, "definitions": "The barrier for holes is the channel's valence edge less the insulator's, and that for electrons is the insulator's conduction edge less the channel's. By our own rule, the glass's valence edge passes over one filled level for every 20 anions, which in oxides usually puts it 0.2 to 0.7 eV under the highest, and with nitrogen can put it further. Its conduction edge passes over up to as many empty levels that are spread over fewer than ten atoms.", "notes_on_the_results": {"why_null": "Most of this design's stacks have no gap, so charge can cross their interfaces and pin the line-up. The mean barriers are left null, as are those of each stack with no gap."}, "run_times": ["r²SCAN and HSE06 on the channel's crystal in our DFT code (8 atoms): 26 s on 16 vCPUs (Intel Xeon).", "melt, quench and vibrations of the glass with PET-MAD, 6 runs (116 atoms): 2,248 to 2,426 s each on 4 vCPUs (AMD EPYC).", "r²SCAN relaxation of the glass in our DFT code, 6 runs (116 atoms): 146 to 1,427 s each on 16 vCPUs (AMD EPYC, Intel Xeon).", "levels of the glass in our DFT code, once with HSE06 and twice with dielectric-dependent PBE0, 6 runs (116 atoms): 472 to 779 s each on 16 vCPUs (AMD EPYC, Intel Xeon).", "melt and quench of the insulator on the channel with PET-MAD, 10 runs (242 atoms): 514 to 1,281 s each on 16 vCPUs (AMD EPYC, Intel Xeon).", "r²SCAN relaxation of the stack in our DFT code, 10 runs (242 atoms): 130 to 338 s each on 16 vCPUs (AMD EPYC, Intel Xeon)."]}